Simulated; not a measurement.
{"formula": "CsRb2CoCl5", "space_group": "I4/mcm", "property": "refractive index and optical absorption", "method": {"name": "r²SCAN+U+rVV10 by independent particles, moved to HSE06's gap, without excitons, local fields, phonons or spin–orbit coupling", "program": "dft", "known_error": "We have no test on magnets, and in our tests on 54 other crystals with direct gaps over 1.2 eV, it missed the refractive index measured below the gap by 3% on average."}, "notes": ["In a magnet one shift for all transitions is crude, and those within an ion's own shell, which colour many such crystals, are missing.", "The onsets share the error of HSE06's gap. In our tests on 44 magnetic insulators of 3d metals, HSE06 missed the measured gap, mostly an edge of absorption, by 0.7 eV on average, and was usually too wide.", "Coordinates of k are in the reciprocal axes of the conventional cell.", "The remaining notes are on the crystal's structure and ground state.", "In our tests on five chlorides and bromides, the gap in r²SCAN with a U was up to 1.5 eV too narrow.", "r²SCAN+U+rVV10 can choose the wrong magnetic order, or give one to a crystal that really has none."], "caution": "The crystal's structure or ground state is in some doubt; see the notes after the results.", "structure": {"cell": {"a": 8.762, "c": 14.239}, "sites": [["Cs", "4a", 0, 0, 0.25], ["Rb", "8h", 0.1616, 0.6616, 0], ["Co", "4b", 0, 0.5, 0.25], ["Cl", "4c", 0, 0, 0], ["Cl", "16l", 0.1434, 0.6434, 0.349]], "relaxed_in": "r²SCAN+U+rVV10 (U = 2.3 eV on Co)", "starting_structure": "a calculated one from the Alexandria database"}, "values": {"refractive_index_at_long_wavelengths": 1.64, "electronic_permittivity": 2.68, "refractive_index_at_589_nm": 1.66, "refractive_index_at_589_nm_by_polarisation": {"across c": 1.65, "along c": 1.67}, "birefringence_at_long_wavelengths": 0.01, "birefringence_at_589_nm": 0.011, "abbe_number": 46, "onset_of_direct_absorption_at_1_per_μm_eV": 4.74, "onset_above_band_gap_eV": 0.08, "onset_of_direct_absorption_at_10_per_μm_eV": 5.97, "direct_absorption_at_589_nm_per_μm": 0, "efficiency_of_an_ideal_solar_cell_0.5_μm_thick_by_direct_absorption_percent": 0.0}, "ground_state": {"method": "r²SCAN+U+rVV10", "program": "dft", "energy_above_hull_meV_per_atom": 0, "magnetic_order": "antiferromagnetic", "kind_of_order_is_decided_in_this_method": false}, "notes_on_the_results": {"notes": ["Every transition is moved up by 1.11 eV, which makes the least direct gap 4.67 eV, as in HSE06. That is also its band gap, to within 0.02 eV.", "The transition across r²SCAN+U+rVV10's least direct gap, at the zone-boundary point k = (0, 0, 1), is forbidden or nearly so: its Kane energy 2|p|²/m is under 0.01 eV. No transition at that point up to 3.0 eV higher has a mean Kane energy of 1 eV.", "The polarisations' onsets lie close together: their spread, from where one reaches 1 per μm to where all do, is 0.03 eV.", "Up to 12 eV, the mean ε₂, smoothed by 0.1 eV, has 6 peaks, of which the lowest in energy and the most prominent are 0.42 at 4.9 eV, 0.76 at 6.0 eV, 2.4 at 8.2 eV and 4.0 at 9.6 eV.", "The remaining notes are on the crystal's structure and ground state.", "The magnetic order is undecided, since the lowest states are too close to rank with confidence.", "The gap depends on the order: in r²SCAN+U+rVV10 and on the same k-points, another state, with a net moment of 3.0 μB per formula unit, has a gap that is 0.11 eV narrower."]}, "run_times": {"this_property": ["HSE06 single point with band energies (18 atoms, 16 k-points, bands at 3 k-points, spin-polarised): 49 s on 16 vCPUs (AMD EPYC).", "r²SCAN+U+rVV10 single point with independent-particle optics (18 atoms, 75 k-points, 185 bands, k·p interpolation between the k-points, spin-polarised): 46 s on 16 vCPUs (AMD EPYC).", "r²SCAN+U+rVV10 single point with independent-particle optics (18 atoms, 75 k-points, 1 k-point for the optics, 56 empty bands, spin-polarised): 72 s on 16 vCPUs (Intel Xeon).", "Together these used 45 vCPU-minutes."]}}